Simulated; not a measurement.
{"formula": "Sb8Se3S9", "space_group": "P-1", "property": "Seebeck coefficient against doping and temperature", "of": {"carriers": "holes"}, "method": {"name": "Boltzmann equation at a constant relaxation time, on r²SCAN's bands with spin–orbit coupling and without rVV10", "program": "The DFT code and BoltzTraP2 26.3.1", "known_error": "In our only tests with gaps over 1 eV in r²SCAN, on three oxides and TiCoSb, whose gaps reach 2.2 eV, it fell short of all 14 measured coefficients, typically by a third. Our checks add no k-points between the lines that a note describes, so a value can occasionally be off by several times what they show, above all where many bands cross near an edge, as in a supercell."}, "notes": ["Each mass is that of one parabolic band with as many holes and the same conductivity or Seebeck coefficient.", "The values without an axis are for grains of all orientations side by side. In so low a symmetry the axes are the conductivity's principal ones, which are found anew at each doping and temperature.", "While one sign of carrier conducts, the coefficient depends on how the relaxation time changes with energy, and not on its length. The second set of values has scattering in proportion to the density of states, which in doped crystals missed measurements by more, nearly always falling short, and sometimes had the wrong sign.", "The highest power factor is sought among the dopings of 10¹⁷ to 10²¹ per cm³ that give the coefficient the carriers' own sign, and leave the Fermi level within 0.5 eV of the gap.", "Doping only moves the Fermi level in the static crystal's bands, which is crude at 10²¹ per cm³. Phonon drag and polarons are left out, and whether the crystal can be so doped or so heated isn't calculated.", "The remaining notes are on the crystal's structure and ground state.", "The gap in r²SCAN+rVV10 is typically 20 to 30% too narrow, by our tests."], "caution": "Some of these results are doubtful; see the notes after them.", "structure": {"cell": {"a": 7.746, "b": 11.295, "c": 12.222, "alpha": 90.31, "beta": 108.35, "gamma": 90}, "sites": [["Sb", "2i", 0.0511, 0.4671, 0.3536], ["Sb", "2i", 0.113, 0.3342, 0.9701], ["Sb", "2i", 0.1396, 0.8228, 0.5312], ["Sb", "2i", 0.2049, 0.96, 0.1508], ["Sb", "2i", 0.3083, 0.0334, 0.8532], ["Sb", "2i", 0.3606, 0.168, 0.473], ["Sb", "2i", 0.3928, 0.6721, 0.0293], ["Sb", "2i", 0.4448, 0.5336, 0.6462], ["Se", "2i", 0.0186, 0.1958, 0.7832], ["Se", "2i", 0.0961, 0.8691, 0.944], ["Se", "2i", 0.2711, 0.3048, 0.2863], ["S", "2i", 0.0633, 0.0613, 0.3783], ["S", "2i", 0.1461, 0.3757, 0.5458], ["S", "2i", 0.187, 0.5591, 0.1204], ["S", "2i", 0.2284, 0.6893, 0.7044], ["S", "2i", 0.3143, 0.4431, 0.8739], ["S", "2i", 0.3492, 0.6203, 0.4515], ["S", "2i", 0.3983, 0.1231, 0.0468], ["S", "2i", 0.4345, 0.9414, 0.6212], ["S", "2i", 0.4776, 0.8063, 0.2051]], "relaxed_in": "r²SCAN+rVV10", "starting_structure": "an ordered model of a disordered alloy, made by putting other elements into a structure from the Materials Project or the Crystallography Open Database and relaxing it with the learned potential PET-OMat"}, "values": {"net_doping_per_cm3": [1e+18, 1e+19, 1e+20, 1e+21], "seebeck_coefficient_microvolt_per_K": {"300 K": [576, 379, 193, 63], "600 K": [675, 477, 282, 109], "900 K": [679, 529, 332, 147]}, "seebeck_coefficient_with_scattering_by_density_of_states_microvolt_per_K": {"300 K": [522, 324, 136, 13], "600 K": [607, 409, 214, 48], "900 K": [548, 463, 267, 87]}, "seebeck_coefficient_by_axis_microvolt_per_K": {"best conducting": {"300 K": [568, 371, 187, 76], "600 K": [661, 463, 269, 120], "900 K": [652, 540, 344, 153]}, "second": {"300 K": [598, 401, 212, 48], "600 K": [693, 495, 300, 93], "900 K": [698, 516, 319, 135]}, "third": {"300 K": [554, 356, 165, 69], "600 K": [660, 462, 270, 122], "900 K": [714, 532, 337, 165]}}, "conductivity_over_relaxation_time_1e18_per_ohm_m_s": {"300 K": [0.02, 0.2, 1.9, 14], "600 K": [0.015, 0.15, 1.4, 11], "900 K": [0.012, 0.11, 1.1, 9.0]}, "conductivity_over_relaxation_time_by_axis_1e18_per_ohm_m_s": {"best conducting": {"300 K": [0.029, 0.29, 2.7, 19], "600 K": [0.02, 0.2, 2.0, 16], "900 K": [0.016, 0.15, 1.5, 13]}, "second": {"300 K": [0.021, 0.21, 2.1, 18], "600 K": [0.019, 0.19, 1.9, 14], "900 K": [0.015, 0.14, 1.4, 11]}, "third": {"300 K": [0.0089, 0.088, 0.78, 4.0], "600 K": [0.0057, 0.056, 0.53, 3.7], "900 K": [0.0042, 0.042, 0.4, 3.3]}}, "undoped_seebeck_coefficient_microvolt_per_K": {"600 K": -649, "900 K": -482}, "undoped_seebeck_coefficient_with_scattering_by_density_of_states_microvolt_per_K": {"600 K": -907, "900 K": -666}, "undoped_seebeck_coefficient_by_axis_microvolt_per_K": {"best conducting": {"600 K": -894, "900 K": -625}, "second": {"600 K": 12, "900 K": -70}, "third": {"600 K": 32, "900 K": null}}, "undoped_conductivity_over_relaxation_time_1e18_per_ohm_m_s": {"600 K": 4.4e-05, "900 K": 0.0047}, "undoped_conductivity_over_relaxation_time_by_axis_1e18_per_ohm_m_s": {"best conducting": {"600 K": 9.8e-05, "900 K": 0.011}, "second": {"600 K": 2.8e-05, "900 K": 0.0028}, "third": {"600 K": 7.7e-06, "900 K": 0.00077}}, "undoped_carriers_of_each_sign_per_cm3": {"600 K": 680000000000000.0, "900 K": 8.5e+16}, "fermi_level_below_the_valence_band_top_eV": {"300 K": [-0.11, -0.05, 0.02, 0.14], "600 K": [-0.29, -0.17, -0.04, 0.12], "900 K": [-0.49, -0.31, -0.13, 0.08]}, "conductivity_mass_in_electron_masses": {"300 K": [1.4, 1.4, 1.5, 2.1], "600 K": [1.9, 1.9, 1.9, 2.5], "900 K": [2.5, 2.5, 2.5, 3.1]}, "seebeck_mass_in_electron_masses": {"300 K": [1.9, 1.9, 2.0, 2.1], "600 K": [2.0, 2.0, 2.0, 2.0], "900 K": [2.0, 2.0, 2.0, 2.0]}, "highest_power_factor_over_relaxation_time_1e10_W_per_m_K2_s": {"300 K": 7.8, "600 K": 16, "900 K": 20}, "doping_at_that_power_factor_per_cm3": {"300 K": 3e+20, "600 K": 4e+20, "900 K": 7e+20}, "seebeck_coefficient_at_that_power_factor_microvolt_per_K": {"300 K": 124, "600 K": 168, "900 K": 179}, "gap_of_these_bands_eV": 1.28}, "ground_state": {"method": "r²SCAN+rVV10", "program": "dft", "energy_above_hull_meV_per_atom": 4, "magnetic_order": "none"}, "notes_on_the_results": {"notes": ["The undoped crystal's own electrons and holes change the coefficient by 10 μV/K or more up to 10¹⁸ per cm³ at 900 K, and the second set's often at heavier doping and lower temperature too. Those values hang on the gap, and on giving electrons and holes the same relaxation time. r²SCAN usually makes a gap too narrow. In the DFT code and without spin–orbit coupling, HSE06 gives these bands a gap of 1.68 eV.", "The bands have a gap of 1.28 eV, against a gap of 1.34 eV without spin–orbit coupling.", "Within 0.3 eV of their top, the valence bands have maxima at a point near k = (0, 0.14, −0.44) (2 valleys), at the zone-boundary point k = (0, 0, 0.5) (one valley, 0.09 eV lower) and at a point near k = (0.15, 0, 0.39) (2 valleys, 0.24 eV lower). Here k is in the reciprocal axes of the conventional cell. Valleys with a barrier of under 15 meV between them count as one. Where two bands cross, the interpolation can make the crossing look like a valley.", "The sums count the calculated bands' states within 1.2 eV of the band edges, with BoltzTraP2's limit on the Fermi function's argument (fd._FD_XMAX) set to 60. For the second set, our script finds the mean squared velocity at each energy in bins of 0.005 meV, on up to eight randomly shifted k-meshes.", "BoltzTraP2 interpolated the bands from 645 k-points that symmetry leaves distinct, and misses further points near the edges by about 2 meV. The crystal's lattice planes lie up to 11.6 Å apart, so each k-point near a band edge was put on a line of 12 across the zone, at right angles to those planes. As a check, the sums were repeated with lines of half as many, and with a Fourier series that is smoother from one line to the next, each time with other random shifts. That changes the given tables of Seebeck coefficients and conductivities by 5% or less, with a coefficient's size taken as at least 86 μV/K and at most 500. Any that it changes by over 5%, or doesn't give, is null, as is an axis's coefficient wherever its conductivity is. So is any mass or power factor that rests on one, or itself changes by over 10%, or whose best doping isn't settled.", "The undoped values hang on the gap, and the coefficient above all on the assumption that electrons and holes have the same relaxation time. At 600 and 900 K they hold only for a perfect crystal, since a real one's defects can outnumber so few carriers. At 300 K so few carriers cross the gap that they aren't given."]}, "run_times": {"this_property": ["r²SCAN single point, 2 runs (40 atoms): 12 s (12 k-points) and 31 s (45 k-points) on 16 vCPUs (AMD EPYC).", "r²SCAN single point with band energies, 5 runs (40 atoms, 12 k-points): from 18 s (bands at 15 k-points) to 62 s (bands at 69 k-points) on 16 vCPUs (AMD EPYC), summing to 3.3 min.", "r²SCAN+SOC single point with band energies, 10 runs (40 atoms, 12 k-points): from 93 s (bands at 23 k-points) to 9.7 min (bands at 71 k-points) on 16 vCPUs, summing to 47 min.", "BoltzTraP2, band interpolation and Boltzmann transport, 3 runs (40 atoms, 29 bands): from 11 s to 14 s (both of those: 645 irreducible k-points) on 4 vCPUs (AMD EPYC), summing to 37 s.", "BoltzTraP2, band interpolation and search for valleys (40 atoms, 29 bands, 369 irreducible k-points): 4 s on 4 vCPUs (AMD EPYC).", "Together these used 14 vCPU-hours."]}}